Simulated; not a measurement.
{"series": "A radical breaks one of a surface atom's bonds (the surface: diamond(100)-(2×1), with one F on each dimer atom; the site: 1; the bond: to *CF (a dimer bond); the atom's end groups: F; the atom's bonds to the solid: 3; the atom that the radical attacks: the reacting one)", "what_changes": "the etchant", "about": "These values are gathered from the members' own records, and the series may have further members that aren't given here. A pair of members is compared in the methods that have both. The methods disagree on it if two put it in opposite orders, each by more than any stated margin, and it's otherwise too close to tell if one is within that margin. Signs are counted likewise. A percentage is null where the mean size is within the margin. Agreement between methods doesn't show that they're right.", "quantities": [{"quantity": "the barrier from the lowest earlier minimum on the surface to the saddle, in eV", "methods_and_checks": ["Plane-wave PAW DFT on slabs in the DFT code, with no zero-point terms. A learned potential proposed the structures, r²SCAN+rVV10 converged them, and any other method is a single point on those. For five abstractions of H from silanes and germane by H or Br atoms in the gas, whose measured activation energies are 0.03 to 0.22 eV, r²SCAN+rVV10 and HSE06-D3(BJ) gave no barrier, and CCSD(T) on r²SCAN+rVV10's paths was 67% too low, so all missed our mark. The highest step of one atom's removal didn't predict the measured activation energies of eight whole etches of Si and SiO₂, and missed our mark. Three of those, all by halogens or their atoms, had a stage for which no path to a stable product was found, and the other five were off by 0.8 eV on average (about 80%). RPBE has no dispersion term, so can put a state that dispersion binds, as it does a large adsorbed molecule, far too high. The methods' agreement is therefore also counted without it. A value “on a cluster” is a hybrid's on the slab, corrected to the named method on a cluster that is cut from it, and so isn't independent of that hybrid's."], "members": [{"member": "F", "note": "Its own record lists a doubt.", "r²SCAN+rVV10": 2.26, "CCSD(T) on a cluster": 3.06, "HSE06-D3(BJ)": 2.82, "rev-vdW-DF2": 2.16, "RPBE": 2.94, "ωB97M-V on a cluster": 2.87}, {"member": "H", "note": "Its own record lists a doubt. Its path was found by leading the etchant in along one line, and a free one may react elsewhere first.", "r²SCAN+rVV10": 1.76, "CCSD(T) on a cluster": 2.1, "HSE06-D3(BJ)": 1.98, "rev-vdW-DF2": 1.62, "RPBE": 1.93, "ωB97M-V": 2.08}], "agreement": {"margin": 0.03, "all methods but CCSD(T) on a cluster and RPBE and ωB97M-V on a cluster": {"on_each_member's_sign": {"agree": 2, "disagree": 0}, "on_each_pair's_order": {"agree": 1, "disagree": 0}}, "all methods": {"on_each_member's_sign": {"agree": 2, "disagree": 0}, "on_each_pair's_order": {"agree": 1, "disagree": 0}}, "HSE06-D3(BJ) against r²SCAN+rVV10": {"on_each_member's_sign": {"agree": 2, "disagree": 0}, "on_each_pair's_order": {"agree": 1, "disagree": 0}, "mean_difference": 0.39, "mean_absolute_difference_as_percent_of_the_mean_size": 19.4, "mean_absolute_difference_in_changes_between_members_as_percent_of_their_mean_size": 68.0}, "rev-vdW-DF2 against r²SCAN+rVV10": {"on_each_member's_sign": {"agree": 2, "disagree": 0}, "on_each_pair's_order": {"agree": 1, "disagree": 0}, "mean_difference": -0.12, "mean_absolute_difference_as_percent_of_the_mean_size": 6.0, "mean_absolute_difference_in_changes_between_members_as_percent_of_their_mean_size": 8.0}, "CCSD(T) on a cluster against r²SCAN+rVV10": {"on_each_member's_sign": {"agree": 2, "disagree": 0}, "on_each_pair's_order": {"agree": 1, "disagree": 0}, "mean_difference": 0.57, "mean_absolute_difference_as_percent_of_the_mean_size": 28.4, "mean_absolute_difference_in_changes_between_members_as_percent_of_their_mean_size": 92.0}, "RPBE against r²SCAN+rVV10": {"on_each_member's_sign": {"agree": 2, "disagree": 0}, "on_each_pair's_order": {"agree": 1, "disagree": 0}, "mean_difference": 0.425, "mean_absolute_difference_as_percent_of_the_mean_size": 21.1, "mean_absolute_difference_in_changes_between_members_as_percent_of_their_mean_size": 102.0}}}, {"quantity": "the largest rise on the whole way from the reactants to the products, any desorption included, in eV", "methods_and_checks": ["Plane-wave PAW DFT on slabs in the DFT code, with no zero-point terms. A learned potential proposed the structures, r²SCAN+rVV10 converged them, and any other method is a single point on those. For five abstractions of H from silanes and germane by H or Br atoms in the gas, whose measured activation energies are 0.03 to 0.22 eV, r²SCAN+rVV10 and HSE06-D3(BJ) gave no barrier, and CCSD(T) on r²SCAN+rVV10's paths was 67% too low, so all missed our mark. The highest step of one atom's removal didn't predict the measured activation energies of eight whole etches of Si and SiO₂, and missed our mark. Three of those, all by halogens or their atoms, had a stage for which no path to a stable product was found, and the other five were off by 0.8 eV on average (about 80%). RPBE has no dispersion term, so can put a state that dispersion binds, as it does a large adsorbed molecule, far too high. The methods' agreement is therefore also counted without it. A value “on a cluster” is a hybrid's on the slab, corrected to the named method on a cluster that is cut from it, and so isn't independent of that hybrid's."], "members": [{"member": "F", "note": "Its own record lists a doubt.", "r²SCAN+rVV10": 2.26, "CCSD(T) on a cluster": 3.06, "HSE06-D3(BJ)": 2.82, "rev-vdW-DF2": 2.16, "RPBE": 2.94, "ωB97M-V on a cluster": 2.87}, {"member": "H", "note": "Its own record lists a doubt. Its path was found by leading the etchant in along one line, and a free one may react elsewhere first.", "r²SCAN+rVV10": 1.76, "CCSD(T) on a cluster": 2.1, "HSE06-D3(BJ)": 1.98, "rev-vdW-DF2": 1.62, "RPBE": 1.96, "ωB97M-V": 2.09}], "agreement": {"margin": 0.03, "all methods but CCSD(T) on a cluster and RPBE and ωB97M-V on a cluster": {"on_each_member's_sign": {"agree": 2, "disagree": 0}, "on_each_pair's_order": {"agree": 1, "disagree": 0}}, "all methods": {"on_each_member's_sign": {"agree": 2, "disagree": 0}, "on_each_pair's_order": {"agree": 1, "disagree": 0}}, "HSE06-D3(BJ) against r²SCAN+rVV10": {"on_each_member's_sign": {"agree": 2, "disagree": 0}, "on_each_pair's_order": {"agree": 1, "disagree": 0}, "mean_difference": 0.39, "mean_absolute_difference_as_percent_of_the_mean_size": 19.4, "mean_absolute_difference_in_changes_between_members_as_percent_of_their_mean_size": 68.0}, "rev-vdW-DF2 against r²SCAN+rVV10": {"on_each_member's_sign": {"agree": 2, "disagree": 0}, "on_each_pair's_order": {"agree": 1, "disagree": 0}, "mean_difference": -0.12, "mean_absolute_difference_as_percent_of_the_mean_size": 6.0, "mean_absolute_difference_in_changes_between_members_as_percent_of_their_mean_size": 8.0}, "CCSD(T) on a cluster against r²SCAN+rVV10": {"on_each_member's_sign": {"agree": 2, "disagree": 0}, "on_each_pair's_order": {"agree": 1, "disagree": 0}, "mean_difference": 0.57, "mean_absolute_difference_as_percent_of_the_mean_size": 28.4, "mean_absolute_difference_in_changes_between_members_as_percent_of_their_mean_size": 92.0}, "RPBE against r²SCAN+rVV10": {"on_each_member's_sign": {"agree": 2, "disagree": 0}, "on_each_pair's_order": {"agree": 1, "disagree": 0}, "mean_difference": 0.44, "mean_absolute_difference_as_percent_of_the_mean_size": 21.9, "mean_absolute_difference_in_changes_between_members_as_percent_of_their_mean_size": 96.0}}}, {"quantity": "the saddle's energy from the gas, in eV", "methods_and_checks": ["Plane-wave PAW DFT on slabs in the DFT code, with no zero-point terms. A learned potential proposed the structures, r²SCAN+rVV10 converged them, and any other method is a single point on those. For five abstractions of H from silanes and germane by H or Br atoms in the gas, whose measured activation energies are 0.03 to 0.22 eV, r²SCAN+rVV10 and HSE06-D3(BJ) gave no barrier, and CCSD(T) on r²SCAN+rVV10's paths was 67% too low, so all missed our mark. The highest step of one atom's removal didn't predict the measured activation energies of eight whole etches of Si and SiO₂, and missed our mark. Three of those, all by halogens or their atoms, had a stage for which no path to a stable product was found, and the other five were off by 0.8 eV on average (about 80%). RPBE has no dispersion term, so can put a state that dispersion binds, as it does a large adsorbed molecule, far too high. The methods' agreement is therefore also counted without it. A value “on a cluster” is a hybrid's on the slab, corrected to the named method on a cluster that is cut from it, and so isn't independent of that hybrid's."], "members": [{"member": "F", "note": "Its own record lists a doubt.", "r²SCAN+rVV10": 2.15, "CCSD(T) on a cluster": 3.08, "HSE06-D3(BJ)": 2.8, "rev-vdW-DF2": 2.0, "RPBE": 2.92, "ωB97M-V on a cluster": 2.86}, {"member": "H", "note": "Its own record lists a doubt. Its path was found by leading the etchant in along one line, and a free one may react elsewhere first.", "r²SCAN+rVV10": 1.71, "CCSD(T) on a cluster": 2.09, "HSE06-D3(BJ)": 1.97, "rev-vdW-DF2": 1.58, "RPBE": 1.96, "ωB97M-V": 2.09}], "agreement": {"margin": 0.03, "all methods but CCSD(T) on a cluster and RPBE and ωB97M-V on a cluster": {"on_each_member's_sign": {"agree": 2, "disagree": 0}, "on_each_pair's_order": {"agree": 1, "disagree": 0}}, "all methods": {"on_each_member's_sign": {"agree": 2, "disagree": 0}, "on_each_pair's_order": {"agree": 1, "disagree": 0}}, "HSE06-D3(BJ) against r²SCAN+rVV10": {"on_each_member's_sign": {"agree": 2, "disagree": 0}, "on_each_pair's_order": {"agree": 1, "disagree": 0}, "mean_difference": 0.455, "mean_absolute_difference_as_percent_of_the_mean_size": 23.6, "mean_absolute_difference_in_changes_between_members_as_percent_of_their_mean_size": 88.6}, "rev-vdW-DF2 against r²SCAN+rVV10": {"on_each_member's_sign": {"agree": 2, "disagree": 0}, "on_each_pair's_order": {"agree": 1, "disagree": 0}, "mean_difference": -0.14, "mean_absolute_difference_as_percent_of_the_mean_size": 7.3, "mean_absolute_difference_in_changes_between_members_as_percent_of_their_mean_size": 4.5}, "CCSD(T) on a cluster against r²SCAN+rVV10": {"on_each_member's_sign": {"agree": 2, "disagree": 0}, "on_each_pair's_order": {"agree": 1, "disagree": 0}, "mean_difference": 0.655, "mean_absolute_difference_as_percent_of_the_mean_size": 33.9, "mean_absolute_difference_in_changes_between_members_as_percent_of_their_mean_size": 125.0}, "RPBE against r²SCAN+rVV10": {"on_each_member's_sign": {"agree": 2, "disagree": 0}, "on_each_pair's_order": {"agree": 1, "disagree": 0}, "mean_difference": 0.51, "mean_absolute_difference_as_percent_of_the_mean_size": 26.4, "mean_absolute_difference_in_changes_between_members_as_percent_of_their_mean_size": 118.2}}}, {"quantity": "the adsorption energy, in eV", "methods_and_checks": ["Plane-wave PAW DFT on slabs in the DFT code, with no zero-point terms. A learned potential proposed the structures, r²SCAN+rVV10 converged them, and any other method is a single point on those. For five abstractions of H from silanes and germane by H or Br atoms in the gas, whose measured activation energies are 0.03 to 0.22 eV, r²SCAN+rVV10 and HSE06-D3(BJ) gave no barrier, and CCSD(T) on r²SCAN+rVV10's paths was 67% too low, so all missed our mark. The highest step of one atom's removal didn't predict the measured activation energies of eight whole etches of Si and SiO₂, and missed our mark. Three of those, all by halogens or their atoms, had a stage for which no path to a stable product was found, and the other five were off by 0.8 eV on average (about 80%). RPBE has no dispersion term, so can put a state that dispersion binds, as it does a large adsorbed molecule, far too high. The methods' agreement is therefore also counted without it. A value “on a cluster” is a hybrid's on the slab, corrected to the named method on a cluster that is cut from it, and so isn't independent of that hybrid's."], "members": [{"member": "F", "note": "Its own record lists a doubt.", "r²SCAN+rVV10": -0.11, "CCSD(T) on a cluster": 0.02, "HSE06-D3(BJ)": -0.02, "rev-vdW-DF2": -0.16, "RPBE": -0.02, "ωB97M-V on a cluster": -0.01}, {"member": "H", "note": "Its own record lists a doubt.", "r²SCAN+rVV10": -0.04, "CCSD(T) on a cluster": -0.01, "HSE06-D3(BJ)": -0.02, "rev-vdW-DF2": -0.04, "RPBE": 0.03, "ωB97M-V": 0.01}], "agreement": {"margin": 0.03, "all methods but CCSD(T) on a cluster and RPBE and ωB97M-V on a cluster": {"on_each_member's_sign": {"agree": 0, "disagree": 0, "too_close_to_tell": 2}, "on_each_pair's_order": {"agree": 0, "disagree": 0, "too_close_to_tell": 1}}, "all methods": {"on_each_member's_sign": {"agree": 0, "disagree": 0, "too_close_to_tell": 2}, "on_each_pair's_order": {"agree": 0, "disagree": 0, "too_close_to_tell": 1}}, "HSE06-D3(BJ) against r²SCAN+rVV10": {"on_each_member's_sign": {"agree": 0, "disagree": 0, "too_close_to_tell": 2}, "on_each_pair's_order": {"agree": 0, "disagree": 0, "too_close_to_tell": 1}, "mean_difference": 0.055, "mean_absolute_difference_as_percent_of_the_mean_size": 73.3, "mean_absolute_difference_in_changes_between_members_as_percent_of_their_mean_size": 100.0}, "rev-vdW-DF2 against r²SCAN+rVV10": {"on_each_member's_sign": {"agree": 2, "disagree": 0}, "on_each_pair's_order": {"agree": 1, "disagree": 0}, "mean_difference": -0.025, "mean_absolute_difference_as_percent_of_the_mean_size": 33.3, "mean_absolute_difference_in_changes_between_members_as_percent_of_their_mean_size": 71.4}, "CCSD(T) on a cluster against r²SCAN+rVV10": {"on_each_member's_sign": {"agree": 0, "disagree": 0, "too_close_to_tell": 2}, "on_each_pair's_order": {"agree": 0, "disagree": 0, "too_close_to_tell": 1}, "mean_difference": 0.08, "mean_absolute_difference_as_percent_of_the_mean_size": 106.7, "mean_absolute_difference_in_changes_between_members_as_percent_of_their_mean_size": 142.9}, "RPBE against r²SCAN+rVV10": {"on_each_member's_sign": {"agree": 0, "disagree": 0, "too_close_to_tell": 2}, "on_each_pair's_order": {"agree": 1, "disagree": 0}, "mean_difference": 0.08, "mean_absolute_difference_as_percent_of_the_mean_size": 106.7, "mean_absolute_difference_in_changes_between_members_as_percent_of_their_mean_size": 28.6}}}, {"quantity": "the reaction energy, in eV", "methods_and_checks": ["Plane-wave PAW DFT on slabs in the DFT code, with no zero-point terms. A learned potential proposed the structures, r²SCAN+rVV10 converged them, and any other method is a single point on those. For five abstractions of H from silanes and germane by H or Br atoms in the gas, whose measured activation energies are 0.03 to 0.22 eV, r²SCAN+rVV10 and HSE06-D3(BJ) gave no barrier, and CCSD(T) on r²SCAN+rVV10's paths was 67% too low, so all missed our mark. The highest step of one atom's removal didn't predict the measured activation energies of eight whole etches of Si and SiO₂, and missed our mark. Three of those, all by halogens or their atoms, had a stage for which no path to a stable product was found, and the other five were off by 0.8 eV on average (about 80%). RPBE has no dispersion term, so can put a state that dispersion binds, as it does a large adsorbed molecule, far too high. The methods' agreement is therefore also counted without it. A value “on a cluster” is a hybrid's on the slab, corrected to the named method on a cluster that is cut from it, and so isn't independent of that hybrid's."], "members": [{"member": "F", "note": "Its own record lists a doubt.", "r²SCAN+rVV10": 1.04, "CCSD(T) on a cluster": 1.63, "HSE06-D3(BJ)": 1.5, "rev-vdW-DF2": 1.17, "RPBE": 2.17, "ωB97M-V on a cluster": 1.55}, {"member": "H", "note": "Its own record lists a doubt.", "r²SCAN+rVV10": -0.24, "CCSD(T) on a cluster": 0.02, "HSE06-D3(BJ)": 0.0, "rev-vdW-DF2": -0.11, "RPBE": 0.3, "ωB97M-V": -0.01}], "agreement": {"margin": 0.03, "all methods but CCSD(T) on a cluster and RPBE and ωB97M-V on a cluster": {"on_each_member's_sign": {"agree": 1, "disagree": 0, "too_close_to_tell": 1}, "on_each_pair's_order": {"agree": 1, "disagree": 0}}, "all methods": {"on_each_member's_sign": {"agree": 1, "disagree": 1}, "on_each_pair's_order": {"agree": 1, "disagree": 0}}, "HSE06-D3(BJ) against r²SCAN+rVV10": {"on_each_member's_sign": {"agree": 1, "disagree": 0, "too_close_to_tell": 1}, "on_each_pair's_order": {"agree": 1, "disagree": 0}, "mean_difference": 0.35, "mean_absolute_difference_as_percent_of_the_mean_size": 54.7, "mean_absolute_difference_in_changes_between_members_as_percent_of_their_mean_size": 17.2}, "rev-vdW-DF2 against r²SCAN+rVV10": {"on_each_member's_sign": {"agree": 2, "disagree": 0}, "on_each_pair's_order": {"agree": 1, "disagree": 0}, "mean_difference": 0.13, "mean_absolute_difference_as_percent_of_the_mean_size": 20.3, "mean_absolute_difference_in_changes_between_members_as_percent_of_their_mean_size": 0.0}, "CCSD(T) on a cluster against r²SCAN+rVV10": {"on_each_member's_sign": {"agree": 1, "disagree": 0, "too_close_to_tell": 1}, "on_each_pair's_order": {"agree": 1, "disagree": 0}, "mean_difference": 0.425, "mean_absolute_difference_as_percent_of_the_mean_size": 66.4, "mean_absolute_difference_in_changes_between_members_as_percent_of_their_mean_size": 25.8}, "RPBE against r²SCAN+rVV10": {"on_each_member's_sign": {"agree": 1, "disagree": 1}, "on_each_pair's_order": {"agree": 1, "disagree": 0}, "mean_difference": 0.835, "mean_absolute_difference_as_percent_of_the_mean_size": 130.5, "mean_absolute_difference_in_changes_between_members_as_percent_of_their_mean_size": 46.1}}}]}